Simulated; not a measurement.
{"formula": "TiTaFeRu", "space_group": "P4mm", "property": "Bader charges", "method": {"name": "r²SCAN, with Bader's analysis of the density", "program": "our DFT code", "known_error": "In our tests on over 100 crystals, our DFT code's and VASP's mean charges of an element differed by 0.01 e in the median, and by about 0.3 e at most, in perchlorates, where our DFT code's match a calculation with all the electrons."}, "notes": ["A Bader charge is not an oxidation state: in a salt it's usually smaller, and in an alloy it also counts how the atoms share the space.", "Our own script averages the atoms' charges, and gives any maximum of the density on a bond between two like atoms of a non-metal or metalloid to those atoms.", "Electrons between the atoms, as in an electride, count as an atom's unless the density has a maximum there.", "The values leave out spin–orbit coupling.", "The remaining notes are on the crystal's structure and ground state.", "r²SCAN puts the magnetic metals Cr, Fe and Co too low in energy beside many of their compounds, so one that has been made can seem unstable, most of all where that element is among its competing phases.", "r²SCAN can give a metal moments that are too large, or that the real one lacks, and can choose the wrong order."], "structure": {"cell": {"a": 3.072, "c": 6.134}, "sites": [["Ti", "1a", 0, 0, 0], ["Ta", "1a", 0, 0, 0.4835], ["Fe", "1b", 0.5, 0.5, 0.2397], ["Ru", "1b", 0.5, 0.5, 0.7462]], "relaxed_in": "r²SCAN", "starting_structure": "a calculated one from the Alexandria database"}, "values": {"mean_charges_e": {"Ti": 1.35, "Ta": 1.0, "Fe": -0.95, "Ru": -1.4}, "mean_basin_volumes_Å3": {"Ti": 9.7, "Ta": 14.0, "Fe": 15.1, "Ru": 19.1}}, "ground_state": {"method": "r²SCAN", "program": "our DFT code", "energy_above_hull_meV_per_atom": 65, "magnetic_order": "ferromagnetic"}, "run_times": {"this_property": ["Our DFT code, r²SCAN single point with Bader charges (4 atoms, 3,600 k-points, spin-polarised): 2.0 min on 4 vCPUs (AMD EPYC)."]}}